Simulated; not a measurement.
{"formula": "Ba3Cu2Ag4", "space_group": "C2/m", "property": "electric field gradients and quadrupole couplings", "method": {"name": "r²SCAN", "program": "dft", "known_error": "In our tests on 74 crystals, 83 quadrupole couplings of various elements lay typically 10% from the measured ones, and within 25% four times in five, though small ones can be far off."}, "notes": ["The gradients are for atoms at rest. Vzz is the tensor's principal value of largest size. A coupling is the size of eQVzz/h, for the isotope's tabulated quadrupole moment Q (Stone, IAEA, INDC(NDS)-0833, 2021). A site's number counts its element's sites in the structure's order."], "caution": "Some of these results are doubtful; see the notes after them.", "values": {"sites": {"Ba1": {"Vzz_1e21_V_per_m2": -2.56, "asymmetry": 0.03, "isotope": "137Ba", "quadrupole_coupling_size_MHz": 14.6, "highest_NQR_line_MHz": 7.32}, "Ba2": {"Vzz_1e21_V_per_m2": -2.57, "asymmetry": 0.01, "isotope": "137Ba", "quadrupole_coupling_size_MHz": 14.7, "highest_NQR_line_MHz": 7.34}, "Cu": {"Vzz_1e21_V_per_m2": 4.51, "asymmetry": 0.06, "Vzz_axis": "at 90° to its shortest bond (to Ag)", "isotope": "63Cu", "quadrupole_coupling_size_MHz": 24.0, "highest_NQR_line_MHz": 12.0}, "Ag1": {"Vzz_1e21_V_per_m2": 9.09, "asymmetry": 0.32}, "Ag2": {"Vzz_1e21_V_per_m2": 8.89, "asymmetry": 0.4}}}, "structure": {"cell": {"a": 12.029, "b": 4.682, "c": 9.261, "beta": 103.94}, "sites": [["Ba", "2a", 0, 0, 0], ["Ba", "4i", 0.3328, 0, 0.3364], ["Cu", "4i", 0.3913, 0, 0.7207], ["Ag", "4i", 0.0576, 0, 0.3819], ["Ag", "4i", 0.282, 0, 0.9351]], "relaxed_in": "r²SCAN", "starting_structure": "a calculated one from the Alexandria database"}, "ground_state": {"method": "r²SCAN", "program": "dft", "energy_above_hull_meV_per_atom": 36, "magnetic_order": "none"}, "notes_on_the_results": {"notes": ["By Löwdin's projections, Cu's d orbitals hold 9.83 electrons, and dxy + dx²−y² − (dxz + dyz)/2 − dz² is −0.01, with z along the axis of Vzz. These counts move charge from anions to cations, so they compare only between sites with like neighbours, and to about 0.03 electron. A positive imbalance makes Vzz more positive, but uneven p orbitals, which aren't counted, often outweigh it.", "At Ba1, Ba2, Ag1 and Ag2, a coarser mesh of k-points may change the gradient by up to a quarter, or by 0.04 × 10²¹ V/m² where it is small."]}, "run_times": {"this_property": ["r²SCAN single point with electric field gradients, 2 runs (9 atoms): 27 s (768 k-points) and 54 s (1,600 k-points) on 16 vCPUs (AMD EPYC).", "r²SCAN single point (9 atoms, 384 k-points): 23 s on 16 vCPUs (AMD EPYC).", "Together these used 28 vCPU-minutes."]}}